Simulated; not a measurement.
{"formula": "C14H10CuN6O4", "space_group": "Cc", "property": "magnetic ground state among collinear orders", "method": {"name": "r²SCAN+rVV10", "program": "dft", "known_error": "On insulators without a U in our tests, it told rightly whether a magnet has a net moment or is an antiferromagnet in 124 of 135, missed measured ordered moments by 0.4 μB on average, and gave an order to 9 of 22 that really have none. Its competing phases and elements may have used any of our builds. Put on one zero, their energies agreed within 0.13 meV per atom in nine of ten, but about one magnetic run in fifty ended in another state."}, "notes": ["The moments are spins alone, and a site's is that within a sphere whose radius is about 0.4 of its atom's shortest bond.", "A label such as O1 counts that element's sites, in the structure's order.", "r²SCAN binds monovalent Cu in oxides too weakly against divalent Cu and the metal, by about 0.1 eV for each Cu atom in our test against measurement. So it makes Cu₂O unstable against CuO and Cu, though the real one is stable.", "Without a U, the gap in r²SCAN+rVV10 of a compound with moments on an open d shell can be several times too narrow."], "caution": "Some of these results are doubtful; see the notes after them.", "structure": {"cell": {"a": 14.122, "b": 12.109, "c": 9.25, "beta": 108.4}, "sites": [["Cu", "4a", 0, 0.1281, 0.0005], ["C", "4a", 0.0075, 0.3915, 0.2034], ["C", "4a", 0.0408, 0.039, 0.3153], ["C", "4a", 0.0783, 0.2495, 0.6878], ["C", "4a", 0.1207, 0.3016, 0.591], ["C", "4a", 0.1271, 0.2621, 0.844], ["C", "4a", 0.2081, 0.3661, 0.6452], ["C", "4a", 0.2152, 0.3247, 0.8972], ["C", "4a", 0.2572, 0.3791, 0.799], ["C", "4a", 0.32, 0.0075, 0.1062], ["C", "4a", 0.3326, 0.0954, 0.5463], ["C", "4a", 0.4031, 0.05, 0.2147], ["C", "4a", 0.4239, 0.1524, 0.5932], ["C", "4a", 0.4462, 0.4857, 0.2026], ["C", "4a", 0.4949, 0.0073, 0.7631], ["O", "4a", 0.0715, 0.0015, 0.4491], ["O", "4a", 0.0803, 0.1159, 0.2648], ["O", "4a", 0.4061, 0.4091, 0.2532], ["O", "4a", 0.4153, 0.4784, 0.5683], ["N", "4a", 0.1059, 0.2251, 0.9705], ["N", "4a", 0.1747, 0.2592, 0.0933], ["N", "4a", 0.2403, 0.3188, 0.0516], ["N", "4a", 0.2712, 0.1621, 0.439], ["N", "4a", 0.3181, 0.2529, 0.4193], ["N", "4a", 0.4099, 0.2485, 0.5111], ["H", "4a", 0.01, 0.2027, 0.645], ["H", "4a", 0.0573, 0.4701, 0.8497], ["H", "4a", 0.0781, 0.3481, 0.2378], ["H", "4a", 0.0852, 0.2933, 0.4694], ["H", "4a", 0.197, 0.1494, 0.3727], ["H", "4a", 0.238, 0.4057, 0.5638], ["H", "4a", 0.2489, 0.05, 0.0702], ["H", "4a", 0.3016, 0.3533, 0.1345], ["H", "4a", 0.3228, 0.4302, 0.8429], ["H", "4a", 0.3983, 0.1302, 0.2637]], "relaxed_in": "r²SCAN+rVV10", "starting_structure": "a measured one from the Crystallography Open Database"}, "values": {"magnetic_order": "ferromagnetic", "kind_of_order_is_decided_in_this_method": false, "net_moment_μB_per_formula_unit": 1.0, "magnetisation_T": 0.031, "site_moments_μB": {"Cu": 0.69, "O1": 0.05, "O4": 0.05, "N1": 0.05, "N6": 0.05}, "list_of_orders": [{"order": "parallel spins", "energy_meV_per_magnetic_atom": 0}, {"order": "spins opposed in none of the Cu–Cu pairs at 5.57 Å and half at 7.70 Å", "energy_meV_per_magnetic_atom": 0.0}, {"order": "spins opposed in none of the Cu–Cu pairs at 5.57 Å and all at 7.70 Å", "energy_meV_per_magnetic_atom": 0.1}, {"order": "spins opposed in half of the Cu–Cu pairs at 5.57 Å and none at 7.70 Å", "energy_meV_per_magnetic_atom": 1.8}, {"order": "spins opposed in all of the Cu–Cu pairs at 5.57 Å and none at 7.70 Å", "energy_meV_per_magnetic_atom": 3.7}]}, "ground_state": {"method": "r²SCAN+rVV10", "program": "dft", "energy_above_hull_meV_per_atom": 262}, "notes_on_the_results": {"notes": ["By their coarse meshes of k-points, the list's energies can be several meV off.", "The magnetic order is undecided, since the lowest states are too close to rank with confidence. One of them has opposed spins and no net moment, and the values are for another.", "This is the lowest state found from ten collinear starts. The list's distances and energies, per Cu, are from rougher runs with fewer k-points, on the structure relaxed from parallel spins. With the full k-points, and relaxed only where that promised a gain, the best other state lies within 0.1 meV per Cu of it. In the rougher runs, an opposed order at +1.9 meV per Cu has a gap in r²SCAN+rVV10 that is 0.16 eV wider than parallel spins'. The list leaves out further states, from +1.9 up."]}}